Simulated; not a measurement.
{"formula": "IrPd2Al4", "space_group": "Cmmm", "property": "electric field gradients and quadrupole couplings", "method": {"name": "r²SCAN", "program": "our DFT code", "known_error": "These runs use's own PAW data, which differ from the ground state's."}, "notes": ["The gradients are for atoms at rest. Vzz is the tensor's principal value of largest size. A coupling is the size of eQVzz/h, for the isotope's tabulated quadrupole moment Q (Stone, IAEA, INDC(NDS)-0833, 2021). A site's number counts its element's sites in the structure's order.", "Spin–orbit coupling is left out, which can move the gradients at and beside Ir. In our tests it moved some heavy elements' by next to nothing, and Bi's in Bi₂Se₃ by over half."], "caution": "Some of these results are doubtful; see the notes after them.", "structure": {"cell": {"a": 5.996, "b": 8.424, "c": 4.219}, "sites": [["Ir", "2a", 0, 0, 0], ["Pd", "4j", 0, 0.2427, 0.5], ["Al", "4e", 0.25, 0.25, 0], ["Al", "4h", 0.2669, 0, 0.5]], "relaxed_in": "r²SCAN", "starting_structure": "a calculated one from the Alexandria database"}, "values": {"sites": {"Ir": {"Vzz_1e21_V_per_m2": -3.9, "asymmetry": 0.7, "Vzz_axis": "along a", "isotope": "191Ir", "quadrupole_coupling_size_MHz": 76.9, "highest_NQR_line_MHz": 41.5}, "Pd": {"Vzz_1e21_V_per_m2": 5.4, "asymmetry": 0.6, "isotope": "105Pd", "quadrupole_coupling_size_MHz": 86.2, "highest_NQR_line_MHz": 24.4}, "Al1": {"Vzz_1e21_V_per_m2": 4.12, "asymmetry": 0.71, "isotope": "27Al", "quadrupole_coupling_size_MHz": 14.6, "highest_NQR_line_MHz": 4.05}, "Al2": {"Vzz_1e21_V_per_m2": 1.03, "asymmetry": 0.18, "isotope": "27Al", "quadrupole_coupling_size_MHz": 3.66, "highest_NQR_line_MHz": 1.09}}}, "ground_state": {"method": "r²SCAN", "program": "our DFT code", "energy_above_hull_meV_per_atom": 63, "magnetic_order": "none"}, "notes_on_the_results": {"notes": ["At Ir, a coarser mesh of k-points changes the gradient by 6%.", "By Löwdin's projections in our DFT code, Ir's d orbitals hold 8.25 electrons, and dxy + dx²−y² − (dxz + dyz)/2 − dz² is −0.01, with z along the axis of Vzz. These counts move charge from anions to cations, so they compare only between sites with like neighbours, and to about 0.03 electron. A positive imbalance makes Vzz more positive, but uneven p orbitals, which aren't counted, often outweigh it.", "The gradient at Pd is what is left of large parts that cancel. In our repeats of gradients over 0.3 × 10²¹ V/m² that passed our other checks, our DFT code's and VASP's sizes differed by over a quarter at 3 of 36 sites of Pd.", "The gradient at Ir is less sure than the known error says.", "At Pd, Al1 and Al2, a coarser mesh of k-points may change the gradient by up to a quarter, or by 0.04 × 10²¹ V/m² where it is small."]}, "run_times": {"this_property": ["Our DFT code, r²SCAN single point with electric field gradients (7 atoms, 3,920 k-points): 34 s on 4 vCPUs (AMD EPYC).", "Our DFT code, r²SCAN single point with electric field gradients on a coarser k-mesh as a check (7 atoms, 1,728 k-points): 29 s on 4 vCPUs (Intel Xeon).", "Our DFT code, r²SCAN single point (7 atoms, 900 k-points): 20 s on 4 vCPUs (AMD EPYC).", "Together these used 5.5 vCPU-minutes."]}}